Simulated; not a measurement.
{"formula": "Zn5TeSe4", "space_group": "I-4m2", "property": "point defect", "of": {"defect": "Te vacancy"}, "method": {"name": "DD-RSH-CAM supercell at one k-point, with the atoms held where r²SCAN left them after a search in PBEsol, and corrected for its size", "program": "VASP 6.6.1, with our DFT code for the band gap and the permittivities, and pydefect 0.10.1 for the correction", "known_error": "Seven anion vacancies' levels were 0.2 eV from measured ones on average."}, "notes": ["Charges from +2 to 0 were calculated, in a supercell of 90 atoms whose images lie 12.2 Å apart. There, at one mean-value k-point, away from Γ, VASP relaxed seven defect structures with PBEsol, and then, with r²SCAN, the best at each charge that the defect held. A relaxation stops, often at its first step in the second functional, once it is predicted to gain under 4 meV more in the first or 8 meV in the second, and that gain is counted. One that runs out of steps may have up to 50 meV left. The size correction (after Kumagai and Oba) uses a static permittivity of 9.7 to 9.8 by axis.", "The remaining notes are on the crystal's structure and ground state.", "The gap in r²SCAN is typically 20 to 30% too narrow, by our tests.", "With spin–orbit coupling a gap in r²SCAN is usually too narrow, so it needn't be nearer the real one than the gap without."], "caution": "Some of these results are doubtful; see the notes after them.", "values": {"host_band_gap_eV": 2.61, "stable_charges": null, "transition_levels": [{"charges": "+2/0", "above_valence_band_eV": 1.32, "below_conduction_band_eV": 1.29}]}, "structure": {"cell": {"a": 4.078, "c": 28.681}, "sites": [["Zn", "2a", 0, 0, 0], ["Zn", "4e", 0, 0, 0.1937], ["Zn", "4e", 0, 0, 0.4033], ["Te", "2c", 0, 0.5, 0.25], ["Se", "4f", 0, 0.5, 0.0483], ["Se", "4f", 0, 0.5, 0.6451]], "relaxed_in": "r²SCAN", "starting_structure": "a calculated one from the Materials Project"}, "ground_state": {"method": "r²SCAN", "program": "our DFT code", "energy_above_hull_meV_per_atom": 15, "magnetic_order": "none"}, "notes_on_the_results": {"notes": ["VASP then ran DD-RSH-CAM on three of the defect's structures and on the perfect cell, with the atoms held. Those are the states that were stable in r²SCAN or might become so, and the hybrid hasn't tested any other charge. The valence-band top is the perfect cell's highest level, moved by r²SCAN's step from its k-point to the true top, and the gap of 2.6 eV is DD-RSH-CAM's by our DFT code. These values leave out spin–orbit coupling, which narrows the ground state's gap by 0.21 eV. DD-RSH-CAM's share of exact exchange falls from 100% at short range to 15% at long range, which is the inverse of the crystal's electronic permittivity, and is half way between at 0.4 Å.", "The study in r²SCAN has these doubts. A separate search, for the crystal's doping limits, found this defect lower, with a formation energy at the valence-band top of 3.65 eV at a charge of −1 and 5.14 eV at −2. So which charges are stable isn't settled, nor is any level or energy that this undercuts. The hybrid ran only on its structures, so a level beside a charge of −1 and −2 isn't settled here either.", "As the Fermi level rises through the gap, the defect's charge seems to go from +2 to 0. (+2/0) lies 1.32 eV above the valence-band top and 1.29 eV below the conduction-band bottom. It takes more than one electron at once (negative U), and there the charge +1 lies 0.34 eV higher. No negative state was found to be stable in the gap.", "Counting from the valence-band top, the study from r²SCAN's energies, in HSE06's gap of 2.1 eV, has (+2/0) at 0.99 eV. That puts (+2/0) 1.08 eV below HSE06's conduction-band bottom.", "At a charge of +2, its 4 nearest Zn (at first 2.60 Å away) move about 0.5 Å outwards. At a charge of 0, its 4 nearest Zn (at first 2.60 Å away) move by up to 0.4 Å outwards and 0.7 Å inwards.", "No run was made at a negative charge, since the search stops where PBEsol shows no level of the defect's own for more electrons, so such a state isn't ruled out."]}, "run_times": {"this_property": ["Our DFT code, r²SCAN DFPT permittivity and Born charges with their ground state (10 atoms, 81 k-points, 392-point k-mesh for the density and further k-points of its own for the field's response): 61 s on 16 vCPUs (AMD EPYC).", "Our DFT code, RPA@r²SCAN dielectric matrix at one q-point with its ground state (10 atoms, 9 k-points, 995 empty bands, 150 eV screening cutoff): 37 s on 16 vCPUs (AMD EPYC).", "Our DFT code, DD-RSH-CAM single point (10 atoms, 49 k-points): 28 s on 16 vCPUs (AMD EPYC 9R45).", "Our DFT code, r²SCAN single point (10 atoms, 49 k-points): 7 s on 4 vCPUs (Intel Xeon 6975P-C).", "Our DFT code, HSE06 single point (10 atoms, 49 k-points): 40 s on 16 vCPUs (Intel Xeon).", "Our DFT code, r²SCAN single point with band energies (10 atoms, 81 k-points, bands at 4 k-points): 9 s on 4 vCPUs (Intel Xeon 6975P-C).", "Our DFT code, r²SCAN DFPT Γ-point phonons, permittivity and Born charges with their ground state (10 atoms, 81 k-points, 392-point k-mesh for the density and further k-points of its own for the field's response): 68 s on 16 vCPUs (AMD EPYC).", "pydefect, finite-size charge corrections, 8 runs: 2 to 4 s each on 4 vCPUs, summing to 22 s.", "Its runs, timed or not, include those on the perfect crystal, and the semilocal search for the defect's structures."]}}